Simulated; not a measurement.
{"series": "dissociative adsorption, as the strain changes (reaction: SiHCl₃(g) → SiHCl₂* + Cl*; crystal: Si₀.₇₅Ge₀.₂₅; face: (001)-2×1; cover of the other sites: H; at the two atoms of one dimer (bare Si and bare Si))", "what_changes": "the strain", "about": "These values are gathered from the members' own records, and the series may have further members that aren't given here. A pair of members is compared in the methods that have both. The methods disagree on it if two put it in opposite orders, each by more than any stated margin, and it's otherwise too close to tell if one is within that margin. Signs are counted likewise. A percentage is null where the mean size is within the margin. Agreement between methods doesn't show that they're right.", "quantities": [{"quantity": "the barrier from the lowest earlier minimum on the surface to the saddle, in eV", "methods_and_checks": [{"for": ["that of growth on Si"], "about": "Plane-wave PAW DFT on slabs in the DFT code, with no zero-point terms. A learned potential proposed the structures, r²SCAN+rVV10 converged them, and any other method is a single point on those. This sort of step missed our check against measurements. Against 3 measured activation energies of hydrides' and HCl's sticking on Si(001) and Ge(001), with zero-point terms added and the lowest of our mechanisms for each, r²SCAN+rVV10 was off by 0.33 eV on average (98% of their mean size), and too low in each. On the same structures the error was 0.26 eV (77%) in HSE06-D3(BJ), 0.21 eV (62%) in rev-vdW-DF2, 0.19 eV (57%) in RPBE. An apparent activation energy of sticking is only a rough measure of the saddle's energy from the gas. RPBE has no dispersion term, so can put a state that dispersion binds, as it does a large adsorbed molecule, far too high. The methods' agreement is therefore also counted without it."}, {"for": ["none"], "about": "Plane-wave PAW DFT on slabs in the DFT code, with no zero-point terms. A learned potential proposed the structures, r²SCAN+rVV10 converged them, and any other method is a single point on those. This sort of step missed our check against measurements. Against 3 measured activation energies of hydrides' and HCl's sticking on Si(001) and Ge(001), with zero-point terms added and the lowest of our mechanisms for each, r²SCAN+rVV10 was off by 0.33 eV on average (98% of their mean size), and too low in each. On the same structures the error was 0.26 eV (77%) in HSE06-D3(BJ), 0.21 eV (62%) in rev-vdW-DF2, 0.19 eV (57%) in RPBE. An apparent activation energy of sticking is only a rough measure of the saddle's energy from the gas. RPBE has no dispersion term, so can put a state that dispersion binds, as it does a large adsorbed molecule, far too high. The methods' agreement is therefore also counted without it. A value “on a cluster” is a hybrid's on the slab, corrected to the named method on a cluster that is cut from it, and so isn't independent of that hybrid's."}], "members": [{"member": "that of growth on Si", "r²SCAN+rVV10": 0.23, "HSE06-D3(BJ)": 0.21, "rev-vdW-DF2": 0.24, "RPBE": 0.3, "ωB97M-V": 0.24}, {"member": "none", "r²SCAN+rVV10": 0.24, "HSE06-D3(BJ)": 0.22, "rev-vdW-DF2": 0.24, "RPBE": 0.3, "ωB97M-V on a cluster": 0.26}], "agreement": {"margin": 0.03, "all methods but RPBE and ωB97M-V on a cluster": {"on_each_member's_sign": {"agree": 2, "disagree": 0}, "on_each_pair's_order": {"agree": 0, "disagree": 0, "too_close_to_tell": 1}}, "all methods": {"on_each_member's_sign": {"agree": 2, "disagree": 0}, "on_each_pair's_order": {"agree": 0, "disagree": 0, "too_close_to_tell": 1}}, "HSE06-D3(BJ) against r²SCAN+rVV10": {"on_each_member's_sign": {"agree": 2, "disagree": 0}, "on_each_pair's_order": {"agree": 0, "disagree": 0, "too_close_to_tell": 1}, "mean_difference": -0.02, "mean_absolute_difference_as_percent_of_the_mean_size": 8.5, "mean_absolute_difference_in_changes_between_members_as_percent_of_their_mean_size": null}, "rev-vdW-DF2 against r²SCAN+rVV10": {"on_each_member's_sign": {"agree": 2, "disagree": 0}, "on_each_pair's_order": {"agree": 0, "disagree": 0, "too_close_to_tell": 1}, "mean_difference": 0.005, "mean_absolute_difference_as_percent_of_the_mean_size": 2.1, "mean_absolute_difference_in_changes_between_members_as_percent_of_their_mean_size": null}, "RPBE against r²SCAN+rVV10": {"on_each_member's_sign": {"agree": 2, "disagree": 0}, "on_each_pair's_order": {"agree": 0, "disagree": 0, "too_close_to_tell": 1}, "mean_difference": 0.065, "mean_absolute_difference_as_percent_of_the_mean_size": 27.7, "mean_absolute_difference_in_changes_between_members_as_percent_of_their_mean_size": null}}}, {"quantity": "the largest rise on the whole way from the reactants to the products, any desorption included, in eV", "methods_and_checks": [{"for": ["that of growth on Si"], "about": "Plane-wave PAW DFT on slabs in the DFT code, with no zero-point terms. A learned potential proposed the structures, r²SCAN+rVV10 converged them, and any other method is a single point on those. This sort of step missed our check against measurements. Against 3 measured activation energies of hydrides' and HCl's sticking on Si(001) and Ge(001), with zero-point terms added and the lowest of our mechanisms for each, r²SCAN+rVV10 was off by 0.33 eV on average (98% of their mean size), and too low in each. On the same structures the error was 0.26 eV (77%) in HSE06-D3(BJ), 0.21 eV (62%) in rev-vdW-DF2, 0.19 eV (57%) in RPBE. An apparent activation energy of sticking is only a rough measure of the saddle's energy from the gas. RPBE has no dispersion term, so can put a state that dispersion binds, as it does a large adsorbed molecule, far too high. The methods' agreement is therefore also counted without it."}, {"for": ["none"], "about": "Plane-wave PAW DFT on slabs in the DFT code, with no zero-point terms. A learned potential proposed the structures, r²SCAN+rVV10 converged them, and any other method is a single point on those. This sort of step missed our check against measurements. Against 3 measured activation energies of hydrides' and HCl's sticking on Si(001) and Ge(001), with zero-point terms added and the lowest of our mechanisms for each, r²SCAN+rVV10 was off by 0.33 eV on average (98% of their mean size), and too low in each. On the same structures the error was 0.26 eV (77%) in HSE06-D3(BJ), 0.21 eV (62%) in rev-vdW-DF2, 0.19 eV (57%) in RPBE. An apparent activation energy of sticking is only a rough measure of the saddle's energy from the gas. RPBE has no dispersion term, so can put a state that dispersion binds, as it does a large adsorbed molecule, far too high. The methods' agreement is therefore also counted without it. A value “on a cluster” is a hybrid's on the slab, corrected to the named method on a cluster that is cut from it, and so isn't independent of that hybrid's."}], "members": [{"member": "that of growth on Si", "r²SCAN+rVV10": 0.23, "HSE06-D3(BJ)": 0.21, "rev-vdW-DF2": 0.24, "RPBE": 0.47, "ωB97M-V": 0.24}, {"member": "none", "r²SCAN+rVV10": 0.24, "HSE06-D3(BJ)": 0.22, "rev-vdW-DF2": 0.24, "RPBE": 0.44, "ωB97M-V on a cluster": 0.26}], "agreement": {"margin": 0.03, "all methods but RPBE and ωB97M-V on a cluster": {"on_each_member's_sign": {"agree": 2, "disagree": 0}, "on_each_pair's_order": {"agree": 0, "disagree": 0, "too_close_to_tell": 1}}, "all methods": {"on_each_member's_sign": {"agree": 2, "disagree": 0}, "on_each_pair's_order": {"agree": 0, "disagree": 0, "too_close_to_tell": 1}}, "HSE06-D3(BJ) against r²SCAN+rVV10": {"on_each_member's_sign": {"agree": 2, "disagree": 0}, "on_each_pair's_order": {"agree": 0, "disagree": 0, "too_close_to_tell": 1}, "mean_difference": -0.02, "mean_absolute_difference_as_percent_of_the_mean_size": 8.5, "mean_absolute_difference_in_changes_between_members_as_percent_of_their_mean_size": null}, "rev-vdW-DF2 against r²SCAN+rVV10": {"on_each_member's_sign": {"agree": 2, "disagree": 0}, "on_each_pair's_order": {"agree": 0, "disagree": 0, "too_close_to_tell": 1}, "mean_difference": 0.005, "mean_absolute_difference_as_percent_of_the_mean_size": 2.1, "mean_absolute_difference_in_changes_between_members_as_percent_of_their_mean_size": null}, "RPBE against r²SCAN+rVV10": {"on_each_member's_sign": {"agree": 2, "disagree": 0}, "on_each_pair's_order": {"agree": 0, "disagree": 0, "too_close_to_tell": 1}, "mean_difference": 0.22, "mean_absolute_difference_as_percent_of_the_mean_size": 93.6, "mean_absolute_difference_in_changes_between_members_as_percent_of_their_mean_size": null}}}, {"quantity": "the saddle's energy from the gas, in eV", "methods_and_checks": [{"for": ["that of growth on Si"], "about": "Plane-wave PAW DFT on slabs in the DFT code, with no zero-point terms. A learned potential proposed the structures, r²SCAN+rVV10 converged them, and any other method is a single point on those. This sort of step missed our check against measurements. Against 3 measured activation energies of hydrides' and HCl's sticking on Si(001) and Ge(001), with zero-point terms added and the lowest of our mechanisms for each, r²SCAN+rVV10 was off by 0.33 eV on average (98% of their mean size), and too low in each. On the same structures the error was 0.26 eV (77%) in HSE06-D3(BJ), 0.21 eV (62%) in rev-vdW-DF2, 0.19 eV (57%) in RPBE. An apparent activation energy of sticking is only a rough measure of the saddle's energy from the gas. RPBE has no dispersion term, so can put a state that dispersion binds, as it does a large adsorbed molecule, far too high. The methods' agreement is therefore also counted without it."}, {"for": ["none"], "about": "Plane-wave PAW DFT on slabs in the DFT code, with no zero-point terms. A learned potential proposed the structures, r²SCAN+rVV10 converged them, and any other method is a single point on those. This sort of step missed our check against measurements. Against 3 measured activation energies of hydrides' and HCl's sticking on Si(001) and Ge(001), with zero-point terms added and the lowest of our mechanisms for each, r²SCAN+rVV10 was off by 0.33 eV on average (98% of their mean size), and too low in each. On the same structures the error was 0.26 eV (77%) in HSE06-D3(BJ), 0.21 eV (62%) in rev-vdW-DF2, 0.19 eV (57%) in RPBE. An apparent activation energy of sticking is only a rough measure of the saddle's energy from the gas. RPBE has no dispersion term, so can put a state that dispersion binds, as it does a large adsorbed molecule, far too high. The methods' agreement is therefore also counted without it. A value “on a cluster” is a hybrid's on the slab, corrected to the named method on a cluster that is cut from it, and so isn't independent of that hybrid's."}], "members": [{"member": "that of growth on Si", "r²SCAN+rVV10": -0.15, "HSE06-D3(BJ)": -0.35, "rev-vdW-DF2": -0.14, "RPBE": 0.47, "ωB97M-V": -0.25}, {"member": "none", "r²SCAN+rVV10": -0.16, "HSE06-D3(BJ)": -0.36, "rev-vdW-DF2": -0.16, "RPBE": 0.44, "ωB97M-V on a cluster": -0.28}], "agreement": {"margin": 0.03, "all methods but RPBE and ωB97M-V on a cluster": {"on_each_member's_sign": {"agree": 2, "disagree": 0}, "on_each_pair's_order": {"agree": 0, "disagree": 0, "too_close_to_tell": 1}}, "all methods": {"on_each_member's_sign": {"agree": 0, "disagree": 2}, "on_each_pair's_order": {"agree": 0, "disagree": 0, "too_close_to_tell": 1}}, "HSE06-D3(BJ) against r²SCAN+rVV10": {"on_each_member's_sign": {"agree": 2, "disagree": 0}, "on_each_pair's_order": {"agree": 0, "disagree": 0, "too_close_to_tell": 1}, "mean_difference": -0.2, "mean_absolute_difference_as_percent_of_the_mean_size": 129.0, "mean_absolute_difference_in_changes_between_members_as_percent_of_their_mean_size": null}, "rev-vdW-DF2 against r²SCAN+rVV10": {"on_each_member's_sign": {"agree": 2, "disagree": 0}, "on_each_pair's_order": {"agree": 0, "disagree": 0, "too_close_to_tell": 1}, "mean_difference": 0.005, "mean_absolute_difference_as_percent_of_the_mean_size": 3.2, "mean_absolute_difference_in_changes_between_members_as_percent_of_their_mean_size": null}, "RPBE against r²SCAN+rVV10": {"on_each_member's_sign": {"agree": 0, "disagree": 2}, "on_each_pair's_order": {"agree": 0, "disagree": 0, "too_close_to_tell": 1}, "mean_difference": 0.61, "mean_absolute_difference_as_percent_of_the_mean_size": 393.5, "mean_absolute_difference_in_changes_between_members_as_percent_of_their_mean_size": null}}}, {"quantity": "the adsorption energy, in eV", "methods_and_checks": [{"for": ["that of growth on Si"], "about": "Plane-wave PAW DFT on slabs in the DFT code, with no zero-point terms. A learned potential proposed the structures, r²SCAN+rVV10 converged them, and any other method is a single point on those. This sort of step missed our check against measurements. Against 3 measured activation energies of hydrides' and HCl's sticking on Si(001) and Ge(001), with zero-point terms added and the lowest of our mechanisms for each, r²SCAN+rVV10 was off by 0.33 eV on average (98% of their mean size), and too low in each. On the same structures the error was 0.26 eV (77%) in HSE06-D3(BJ), 0.21 eV (62%) in rev-vdW-DF2, 0.19 eV (57%) in RPBE. An apparent activation energy of sticking is only a rough measure of the saddle's energy from the gas. RPBE has no dispersion term, so can put a state that dispersion binds, as it does a large adsorbed molecule, far too high. The methods' agreement is therefore also counted without it."}, {"for": ["none"], "about": "Plane-wave PAW DFT on slabs in the DFT code, with no zero-point terms. A learned potential proposed the structures, r²SCAN+rVV10 converged them, and any other method is a single point on those. This sort of step missed our check against measurements. Against 3 measured activation energies of hydrides' and HCl's sticking on Si(001) and Ge(001), with zero-point terms added and the lowest of our mechanisms for each, r²SCAN+rVV10 was off by 0.33 eV on average (98% of their mean size), and too low in each. On the same structures the error was 0.26 eV (77%) in HSE06-D3(BJ), 0.21 eV (62%) in rev-vdW-DF2, 0.19 eV (57%) in RPBE. An apparent activation energy of sticking is only a rough measure of the saddle's energy from the gas. RPBE has no dispersion term, so can put a state that dispersion binds, as it does a large adsorbed molecule, far too high. The methods' agreement is therefore also counted without it. A value “on a cluster” is a hybrid's on the slab, corrected to the named method on a cluster that is cut from it, and so isn't independent of that hybrid's."}], "members": [{"member": "that of growth on Si", "r²SCAN+rVV10": -0.38, "HSE06-D3(BJ)": -0.56, "rev-vdW-DF2": -0.38, "RPBE": 0.3, "ωB97M-V": -0.48}, {"member": "none", "r²SCAN+rVV10": -0.4, "HSE06-D3(BJ)": -0.59, "rev-vdW-DF2": -0.41, "RPBE": 0.28, "ωB97M-V on a cluster": -0.54}], "agreement": {"margin": 0.03, "all methods but RPBE and ωB97M-V on a cluster": {"on_each_member's_sign": {"agree": 2, "disagree": 0}, "on_each_pair's_order": {"agree": 0, "disagree": 0, "too_close_to_tell": 1}}, "all methods": {"on_each_member's_sign": {"agree": 0, "disagree": 2}, "on_each_pair's_order": {"agree": 0, "disagree": 0, "too_close_to_tell": 1}}, "HSE06-D3(BJ) against r²SCAN+rVV10": {"on_each_member's_sign": {"agree": 2, "disagree": 0}, "on_each_pair's_order": {"agree": 0, "disagree": 0, "too_close_to_tell": 1}, "mean_difference": -0.185, "mean_absolute_difference_as_percent_of_the_mean_size": 47.4, "mean_absolute_difference_in_changes_between_members_as_percent_of_their_mean_size": null}, "rev-vdW-DF2 against r²SCAN+rVV10": {"on_each_member's_sign": {"agree": 2, "disagree": 0}, "on_each_pair's_order": {"agree": 0, "disagree": 0, "too_close_to_tell": 1}, "mean_difference": -0.005, "mean_absolute_difference_as_percent_of_the_mean_size": 1.3, "mean_absolute_difference_in_changes_between_members_as_percent_of_their_mean_size": null}, "RPBE against r²SCAN+rVV10": {"on_each_member's_sign": {"agree": 0, "disagree": 2}, "on_each_pair's_order": {"agree": 0, "disagree": 0, "too_close_to_tell": 1}, "mean_difference": 0.68, "mean_absolute_difference_as_percent_of_the_mean_size": 174.4, "mean_absolute_difference_in_changes_between_members_as_percent_of_their_mean_size": null}}}, {"quantity": "the reaction energy, in eV", "methods_and_checks": [{"for": ["that of growth on Si"], "about": "Plane-wave PAW DFT on slabs in the DFT code, with no zero-point terms. A learned potential proposed the structures, r²SCAN+rVV10 converged them, and any other method is a single point on those. This sort of step missed our check against measurements. Against 3 measured activation energies of hydrides' and HCl's sticking on Si(001) and Ge(001), with zero-point terms added and the lowest of our mechanisms for each, r²SCAN+rVV10 was off by 0.33 eV on average (98% of their mean size), and too low in each. On the same structures the error was 0.26 eV (77%) in HSE06-D3(BJ), 0.21 eV (62%) in rev-vdW-DF2, 0.19 eV (57%) in RPBE. An apparent activation energy of sticking is only a rough measure of the saddle's energy from the gas. RPBE has no dispersion term, so can put a state that dispersion binds, as it does a large adsorbed molecule, far too high. The methods' agreement is therefore also counted without it."}, {"for": ["none"], "about": "Plane-wave PAW DFT on slabs in the DFT code, with no zero-point terms. A learned potential proposed the structures, r²SCAN+rVV10 converged them, and any other method is a single point on those. This sort of step missed our check against measurements. Against 3 measured activation energies of hydrides' and HCl's sticking on Si(001) and Ge(001), with zero-point terms added and the lowest of our mechanisms for each, r²SCAN+rVV10 was off by 0.33 eV on average (98% of their mean size), and too low in each. On the same structures the error was 0.26 eV (77%) in HSE06-D3(BJ), 0.21 eV (62%) in rev-vdW-DF2, 0.19 eV (57%) in RPBE. An apparent activation energy of sticking is only a rough measure of the saddle's energy from the gas. RPBE has no dispersion term, so can put a state that dispersion binds, as it does a large adsorbed molecule, far too high. The methods' agreement is therefore also counted without it. A value “on a cluster” is a hybrid's on the slab, corrected to the named method on a cluster that is cut from it, and so isn't independent of that hybrid's."}], "members": [{"member": "that of growth on Si", "r²SCAN+rVV10": -2.45, "HSE06-D3(BJ)": -2.67, "rev-vdW-DF2": -2.27, "RPBE": -1.54, "ωB97M-V": -2.6}, {"member": "none", "r²SCAN+rVV10": -2.44, "HSE06-D3(BJ)": -2.66, "rev-vdW-DF2": -2.28, "RPBE": -1.51, "ωB97M-V on a cluster": -2.58}], "agreement": {"margin": 0.03, "all methods but RPBE and ωB97M-V on a cluster": {"on_each_member's_sign": {"agree": 2, "disagree": 0}, "on_each_pair's_order": {"agree": 0, "disagree": 0, "too_close_to_tell": 1}}, "all methods": {"on_each_member's_sign": {"agree": 2, "disagree": 0}, "on_each_pair's_order": {"agree": 0, "disagree": 0, "too_close_to_tell": 1}}, "HSE06-D3(BJ) against r²SCAN+rVV10": {"on_each_member's_sign": {"agree": 2, "disagree": 0}, "on_each_pair's_order": {"agree": 0, "disagree": 0, "too_close_to_tell": 1}, "mean_difference": -0.22, "mean_absolute_difference_as_percent_of_the_mean_size": 9.0, "mean_absolute_difference_in_changes_between_members_as_percent_of_their_mean_size": null}, "rev-vdW-DF2 against r²SCAN+rVV10": {"on_each_member's_sign": {"agree": 2, "disagree": 0}, "on_each_pair's_order": {"agree": 0, "disagree": 0, "too_close_to_tell": 1}, "mean_difference": 0.17, "mean_absolute_difference_as_percent_of_the_mean_size": 7.0, "mean_absolute_difference_in_changes_between_members_as_percent_of_their_mean_size": null}, "RPBE against r²SCAN+rVV10": {"on_each_member's_sign": {"agree": 2, "disagree": 0}, "on_each_pair's_order": {"agree": 0, "disagree": 0, "too_close_to_tell": 1}, "mean_difference": 0.92, "mean_absolute_difference_as_percent_of_the_mean_size": 37.6, "mean_absolute_difference_in_changes_between_members_as_percent_of_their_mean_size": null}}}]}